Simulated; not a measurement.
{"formula": "Ba6Sn2OS", "space_group": "Fm-3m", "property": "band gap", "method": {"name": "HSE06, without phonons or spin–orbit coupling, but for the values that name the coupling", "program": "dft", "known_error": "In our tests HSE06 closed several narrow gaps, of up to 0.3 eV, and an optical one of 0.75 eV. A zero can also be false where the real crystal has a lower symmetry."}, "notes": ["The calculation keeps the crystal's symmetry, so it could miss a gap that needs orbitals or charges to order, or atoms to pair."], "caution": "The crystal's structure or ground state is in some doubt; see the notes after the results.", "structure": {"cell": {"a": 11.356}, "sites": [["Ba", "24e", 0.2374, 0, 0], ["Sn", "8c", 0.25, 0.25, 0.25], ["O", "4a", 0, 0, 0], ["S", "4b", 0.5, 0.5, 0.5]], "relaxed_in": "r²SCAN+rVV10", "starting_structure": "a calculated one from the Alexandria database"}, "values": {"band_gap_eV": 0.0, "band_gap_with_spin_orbit_eV": 0.0}, "ground_state": {"method": "r²SCAN+rVV10", "program": "dft", "energy_above_hull_meV_per_atom": 89, "band_gap_eV": 0.0, "band_gap_with_spin_orbit_eV": 0.0, "magnetic_order": "none"}, "notes_on_the_results": {"notes": ["The valence and conduction bands overlap, by at least 0.09 eV.", "When HSE06 is made self-consistent with spin–orbit coupling, any gap is still under 0.05 eV.", "The remaining notes are on the crystal's structure and ground state.", "The ground state's bands, in r²SCAN+rVV10, touch or overlap only slightly, and that functional can close a real gap."]}, "run_times": {"this_property": ["HSE06 single point with band energies (10 atoms, 4×4×4 k-mesh, bands at 1 k-point): 22 s on 16 vCPUs (AMD EPYC).", "HSE06+SOC single point with band energies, 3 runs (10 atoms, 4×4×4 k-mesh): from 97 s (bands at 1 k-point) to 2.7 min (bands at 6 k-points) on 32 vCPUs, summing to 6.8 min.", "Together these used 3.7 vCPU-hours."]}}